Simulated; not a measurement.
{"material": "amorphous SiO₂/largely crystalline HfO₂ with an oxide layer of 50% Ga and 50% Mo", "family": "dipole layers between amorphous silica and largely crystalline hafnia", "design": {"dopant": "Ga", "codopant": "Mo", "share": 50}, "added_cations_1e14_per_cm2": {"Ga": 3.63, "Mo": 3.63}, "method": "Learned potentials made this structure. NEP89 quenched the two films, and PET-MAD relaxed them, and then, with every mass set to 25 u, melted the middle of the stack at 5000 K, held it at 3200 K for 4.5 ps, cooled it to 1400 K in 9 ps and then to 100 K, and relaxed it. r²SCAN at 500 eV (PAW, Γ point, dipole correction) then relaxed it for up to 12 steps, towards 0.12 eV/Å. Atoms tagged 0 stayed where the potentials put them, and those tagged 2 moved as one body. The undoped stacks' and crystalline oxides' values were calculated beforehand in the DFT code, with the same PAW files. A threshold shift is the vacuum step of a blank, which is the same stack with a layer of HfO₂, less this stack's.", "check_against_measurements": "This method missed its check: for six elements, differences between mean shifts were 0.32 V off, where 0.25 was allowed and predicting no change gives 0.44. That supports a large change's direction, and not its size. The other quantities are unchecked. No measured shift was compared for Ga. No measured shift was compared for Mo.", "limits": "There is no silicon channel, gate metal or fixed charge, and the layer was put at the interface by hand. The potentials have no explicit long-range electrostatics. PET-MAD's energies favour large dipoles more than r²SCAN's do, so it probably exaggerates differences between layers. The slab's free faces can set its gap. The melt's height is fixed by an assumed volume for each oxide, which the added thickness mostly repeats.", "note": "This is one small glass. Its step scatters from glass to glass by 0.6 to 1.2 V, depending on the layer, so only the mean of many is a prediction. A state's shares are as the DFT code divides it among the atoms, and another division would give other shares.", "zero_of_the_shifts": "The blank only adds HfO₂ to HfO₂, which should shift nothing, yet its vacuum step lies 0.26 ± 0.05 V from that of the stack with no layer, for an unknown cause. So the zero of these shifts is unsure by about that much, and those from the blank were mostly more negative than the measured ones.", "threshold_shift_of_all_cells_V": {"mean": -0.004, "standard_error": 0.075, "cells": 128, "mean_from_the_stack_with_no_layer": 0.261}, "r2SCAN": {"vacuum_step_hafnia_less_silica_eV": -2.014, "slab_gap_eV": 2.821, "highest_filled_state_shares": {"Si": 0.0, "O": 0.95, "Hf": 0.03, "Ga": 0.02, "Mo": 0.0}, "lowest_empty_state_shares": {"Si": 0.0, "O": 0.36, "Hf": 0.04, "Ga": 0.0, "Mo": 0.6}, "threshold_shift_V": 0.47, "largest_force_left_eV_per_angstrom": 0.099, "dopants": {"Ga": {"effective_coordination_number": 4.24, "oxygen_bond_angstrom": 1.878, "share_of_its_oxygens_on_Si": 0.13, "share_of_its_oxygens_on_Hf": 0.53}, "Mo": {"effective_coordination_number": 4.0, "oxygen_bond_angstrom": 1.799, "share_of_its_oxygens_on_Si": 0.0, "share_of_its_oxygens_on_Hf": 0.67}}, "Si_O_Si_bridges": 47, "oxygens_on_one_Si": 2, "O_O_bonds": 0}, "structure_from_the_learned_potentials": {"cell_angstrom": [10.5, 10.5, 30.0], "elements": "Si O Si Si Si O O O O Si O O Si O O O O O Si O O Si O O Si Si O Si O Si O O O O Si O O Si O Si O O O Si Si O Si Si Si O Si O O O Si O O O O O O O O Si O O O O O Si O O Hf O Hf O O O O O O Hf O O O Hf Hf O Hf O O Hf Hf Hf O O Hf O Hf O O Hf Hf Hf O Hf O O O Hf O O Hf Hf Hf O O O O O O Hf O O Hf O O O O O O O O O O Hf O O Hf Hf O O O O O O Ga O Ga O Ga O O O O Mo O Ga O O O Mo Mo O O O O Mo O O", "tags": "00001001110001000001110011011001110110111000011011000011100110111100100022121212221221212222211121112112212222112212212112211122222111111211111111111111111111111111111111", "positions_angstrom": [[8.664, 9.329, 6.414], [10.185, 8.838, 6.354], [7.684, 6.596, 6.268], [7.259, 2.282, 8.693], [7.859, 8.923, 11.811], [2.057, 10.131, 6.336], [5.978, 1.662, 7.9], [2.59, 5.654, 11.374], [4.482, 7.333, 12.079], [2.772, 2.372, 9.26], [9.453, 3.037, 5.421], [3.985, 9.291, 7.811], [4.941, 5.082, 6.441], [0.32, 0.142, 10.015], [10.035, 4.465, 7.67], [1.264, 8.725, 8.399], [8.048, 9.364, 7.934], [1.68, 3.224, 8.467], [7.469, 8.053, 8.734], [3.705, 9.657, 12.885], [3.614, 7.264, 9.588], [2.141, 9.588, 12.418], [6.226, 5.941, 5.924], [8.746, 0.332, 5.804], [5.25, 4.332, 9.345], [3.931, 6.37, 10.911], [8.416, 2.32, 7.578], [8.386, 1.476, 11.45], [4.15, 3.156, 9.516], [5.539, 1.998, 6.354], [4.389, 0.881, 6.084], [0.146, 6.087, 12.394], [0.028, 8.043, 10.637], [7.719, 1.46, 9.975], [3.386, 0.126, 7.125], [2.086, 2.014, 10.667], [0.491, 4.823, 10.138], [2.026, 5.938, 6.288], [8.463, 10.413, 11.841], [4.871, 8.905, 11.994], [6.751, 3.741, 9.215], [6.88, 1.986, 5.431], [7.811, 8.13, 5.666], [4.512, 8.522, 9.112], [0.859, 4.606, 8.584], [9.917, 2.056, 11.431], [0.777, 1.222, 11.178], [1.22, 8.806, 6.778], [1.127, 5.037, 11.625], [5.108, 5.301, 10.617], [9.922, 4.499, 6.041], [8.8, 5.603, 5.645], [1.813, 5.718, 7.889], [5.887, 7.891, 8.593], [10.433, 7.672, 12.234], [1.25, 3.785, 12.624], [6.395, 9.021, 12.526], [4.932, 5.23, 8.044], [3.539, 5.602, 5.822], [2.279, 9.253, 10.818], [1.301, 0.474, 12.536], [0.9, 5.006, 5.524], [4.877, 9.418, 10.437], [0.945, 9.15, 9.896], [7.772, 8.253, 10.317], [8.922, 8.047, 12.686], [4.967, 3.49, 6.13], [1.839, 7.519, 6.035], [8.35, 8.954, 17.473], [8.409, 1.913, 6.007], [7.998, 6.759, 7.882], [3.024, 1.074, 8.368], [6.194, 5.214, 23.054], [7.306, 3.464, 22.763], [5.245, 0.211, 20.254], [10.027, 10.462, 22.566], [5.052, 1.677, 18.72], [7.637, 1.715, 24.577], [3.314, 7.317, 16.498], [4.828, 1.711, 24.529], [10.026, 3.457, 22.561], [3.53, 10.461, 24.152], [8.597, 5.186, 16.956], [2.058, 10.46, 22.76], [7.308, 10.466, 22.764], [9.526, 6.728, 20.396], [0.942, 1.711, 23.042], [8.555, 8.543, 20.58], [0.944, 8.711, 23.045], [2.386, 8.712, 24.575], [2.385, 1.714, 24.568], [8.782, 3.461, 24.15], [0.944, 5.21, 23.043], [10.445, 3.341, 20.355], [2.461, 2.909, 19.168], [8.73, 2.169, 20.412], [6.195, 8.715, 23.052], [6.418, 3.967, 18.703], [3.522, 8.504, 17.936], [7.23, 0.018, 19.731], [4.778, 10.464, 22.569], [4.81, 6.709, 20.457], [10.482, 5.616, 16.972], [8.781, 10.464, 24.152], [7.639, 5.212, 24.579], [1.428, 10.217, 19.779], [10.08, 1.712, 24.522], [4.828, 5.213, 24.528], [2.056, 6.961, 22.761], [6.192, 1.714, 23.052], [9.962, 10.279, 18.957], [3.531, 2.382, 16.886], [3.531, 6.96, 24.153], [3.528, 3.461, 24.152], [9.02, 0.082, 20.638], [10.025, 6.96, 22.562], [4.828, 8.711, 24.525], [0.266, 6.488, 18.83], [2.385, 5.211, 24.574], [3.81, 5.02, 19.861], [0.728, 8.806, 20.945], [8.784, 6.962, 24.153], [7.638, 8.718, 24.579], [3.032, 7.377, 19.63], [7.2, 3.545, 20.483], [6.203, 5.292, 20.996], [4.777, 6.962, 22.568], [10.08, 5.21, 24.518], [4.777, 3.462, 22.57], [2.057, 3.463, 22.757], [10.08, 8.707, 24.521], [5.85, 0.951, 15.869], [0.704, 1.457, 20.836], [5.737, 8.65, 20.794], [6.052, 1.918, 21.022], [6.815, 5.659, 17.602], [0.94, 5.146, 20.855], [7.306, 6.965, 22.769], [4.317, 3.646, 18.444], [7.102, 8.584, 19.013], [5.532, 7.182, 18.559], [4.798, 4.894, 16.949], [2.114, 4.931, 17.649], [3.38, 10.166, 19.724], [10.289, 10.237, 15.936], [4.021, 5.218, 14.428], [0.649, 3.971, 14.302], [10.355, 7.546, 16.388], [7.889, 3.566, 13.724], [1.29, 0.98, 17.867], [3.045, 5.602, 16.046], [5.346, 9.719, 18.154], [1.151, 8.439, 13.028], [7.93, 6.689, 19.045], [3.43, 10.124, 16.528], [4.65, 0.798, 17.025], [6.464, 6.445, 15.686], [2.059, 5.772, 19.422], [1.454, 8.978, 18.083], [7.528, 2.36, 12.475], [0.012, 3.516, 18.298], [1.533, 2.641, 17.548], [10.165, 9.148, 17.191], [6.487, 3.582, 15.128], [8.889, 4.751, 20.508], [1.149, 2.843, 15.805], [9.378, 3.968, 14.545], [5.804, 5.157, 14.632], [1.246, 5.417, 15.323], [6.745, 5.186, 13.147]]}, "structure_after_r2SCAN": {"cell_angstrom": [10.5, 10.5, 30.0], "elements": "Si O Si Si Si O O O O Si O O Si O O O O O Si O O Si O O Si Si O Si O Si O O O O Si O O Si O Si O O O Si Si O Si Si Si O Si O O O Si O O O O O O O O Si O O O O O Si O O Hf O Hf O O O O O O Hf O O O Hf Hf O Hf O O Hf Hf Hf O O Hf O Hf O O Hf Hf Hf O Hf O O O Hf O O Hf Hf Hf O O O O O O Hf O O Hf O O O O O O O O O O Hf O O Hf Hf O O O O O O Ga O Ga O Ga O O O O Mo O Ga O O O Mo Mo O O O O Mo O O", "tags": "00001001110001000001110011011001110110111000011011000011100110111100100022121212221221212222211121112112212222112212212112211122222111111211111111111111111111111111111111", "positions_angstrom": [[8.664, 9.329, 6.414], [10.185, 8.838, 6.354], [7.684, 6.596, 6.268], [7.259, 2.282, 8.693], [7.853, 8.894, 11.812], [2.057, 10.131, 6.336], [5.978, 1.662, 7.9], [2.582, 5.602, 11.346], [4.432, 7.315, 12.082], [2.772, 2.37, 9.258], [9.453, 3.037, 5.421], [3.985, 9.291, 7.811], [4.941, 5.082, 6.441], [0.315, 0.132, 10.015], [10.035, 4.465, 7.67], [1.264, 8.725, 8.399], [8.048, 9.364, 7.934], [1.68, 3.224, 8.467], [7.469, 8.053, 8.734], [3.704, 9.644, 12.892], [3.6, 7.269, 9.583], [2.142, 9.575, 12.421], [6.226, 5.941, 5.924], [8.746, 0.332, 5.804], [5.247, 4.329, 9.338], [3.907, 6.357, 10.891], [8.416, 2.32, 7.578], [8.374, 1.456, 11.465], [4.148, 3.153, 9.518], [5.539, 1.998, 6.354], [4.389, 0.881, 6.084], [0.152, 6.073, 12.391], [0.04, 8.03, 10.639], [7.713, 1.47, 9.989], [3.386, 0.126, 7.125], [2.084, 1.994, 10.661], [0.451, 4.836, 10.119], [2.026, 5.938, 6.288], [8.432, 10.393, 11.849], [4.862, 8.881, 11.999], [6.749, 3.738, 9.218], [6.88, 1.986, 5.431], [7.811, 8.13, 5.666], [4.512, 8.522, 9.112], [0.859, 4.606, 8.584], [9.907, 2.023, 11.452], [0.776, 1.208, 11.176], [1.22, 8.806, 6.778], [1.104, 5.026, 11.591], [5.095, 5.303, 10.608], [9.922, 4.499, 6.041], [8.8, 5.603, 5.645], [1.813, 5.718, 7.889], [5.887, 7.891, 8.593], [10.437, 7.657, 12.231], [1.176, 3.72, 12.53], [6.388, 8.96, 12.53], [4.932, 5.23, 8.044], [3.539, 5.602, 5.822], [2.276, 9.251, 10.822], [1.302, 0.462, 12.538], [0.9, 5.006, 5.524], [4.871, 9.404, 10.448], [0.946, 9.143, 9.895], [7.778, 8.236, 10.318], [8.925, 8.025, 12.685], [4.967, 3.49, 6.13], [1.839, 7.519, 6.035], [7.848, 8.667, 17.284], [8.409, 1.913, 6.007], [7.998, 6.759, 7.882], [3.024, 1.074, 8.368], [5.627, 4.928, 22.856], [6.739, 3.178, 22.566], [4.72, -0.055, 20.04], [9.46, 10.175, 22.368], [4.511, 1.418, 18.527], [7.069, 1.429, 24.38], [2.934, 7.091, 16.331], [4.26, 1.425, 24.332], [9.459, 3.171, 22.364], [2.963, 10.175, 23.955], [8.123, 4.93, 16.844], [1.491, 10.174, 22.563], [6.74, 10.18, 22.566], [9.038, 6.469, 20.165], [0.375, 1.425, 22.845], [8.035, 8.28, 20.386], [0.377, 8.425, 22.847], [1.818, 8.426, 24.377], [1.818, 1.428, 24.371], [8.215, 3.175, 23.953], [0.377, 4.924, 22.846], [9.902, 3.073, 20.152], [1.965, 2.599, 18.979], [8.199, 1.904, 20.208], [5.628, 8.429, 22.854], [5.885, 3.69, 18.532], [3.022, 8.286, 17.75], [6.707, -0.247, 19.516], [4.211, 10.178, 22.372], [4.274, 6.445, 20.258], [10.016, 5.32, 16.643], [8.214, 10.177, 23.954], [7.071, 4.926, 24.382], [0.891, 9.93, 19.591], [9.512, 1.426, 24.324], [4.261, 4.926, 24.33], [1.489, 6.675, 22.564], [5.624, 1.428, 22.855], [9.443, 9.998, 18.757], [3.048, 2.161, 16.657], [2.963, 6.674, 23.956], [2.961, 3.175, 23.955], [8.478, -0.186, 20.429], [9.458, 6.674, 22.364], [4.261, 8.425, 24.327], [-0.256, 6.181, 18.565], [1.818, 4.925, 24.376], [3.269, 4.752, 19.679], [0.19, 8.487, 20.732], [8.217, 6.675, 23.955], [7.071, 8.431, 24.381], [2.51, 7.12, 19.419], [6.675, 3.275, 20.301], [5.652, 5.012, 20.808], [4.21, 6.676, 22.371], [9.513, 4.923, 24.321], [4.21, 3.175, 22.372], [1.49, 3.177, 22.559], [9.513, 8.42, 24.323], [5.355, 0.743, 15.687], [0.153, 1.172, 20.642], [5.207, 8.381, 20.608], [5.525, 1.638, 20.823], [6.344, 5.373, 17.45], [0.401, 4.881, 20.647], [6.739, 6.679, 22.571], [3.784, 3.396, 18.266], [6.586, 8.311, 18.822], [5.044, 6.895, 18.401], [4.318, 4.633, 16.758], [1.656, 4.645, 17.47], [2.844, 9.912, 19.529], [9.754, 9.971, 15.751], [3.74, 5.057, 14.202], [0.454, 3.832, 14.142], [9.85, 7.264, 16.14], [7.724, 3.603, 13.74], [0.79, 0.717, 17.663], [2.726, 5.376, 15.876], [4.829, 9.46, 17.977], [1.157, 8.418, 13.026], [7.429, 6.428, 18.878], [2.935, 9.884, 16.322], [4.133, 0.58, 16.818], [6.014, 6.308, 15.595], [1.523, 5.519, 19.194], [0.927, 8.707, 17.88], [7.541, 2.33, 12.525], [-0.496, 3.22, 18.102], [1.032, 2.382, 17.37], [9.651, 8.853, 16.982], [6.248, 3.507, 15.048], [8.364, 4.48, 20.304], [0.704, 2.63, 15.612], [9.211, 4.142, 14.552], [5.497, 5.034, 14.464], [1.014, 5.268, 15.14], [6.567, 5.11, 13.056]]}, "run_times": ["melt and quench of 2 cells with the learned potential PET-MAD, 64 runs (170 atoms): 2,516 to 6,238 s each on 4 vCPUs (AMD EPYC, Intel Xeon).", "r²SCAN relaxation, 128 runs (170 atoms): 104 to 777 s each on 16 vCPUs (AMD EPYC, Intel Xeon).", "HSE06 single point, 4 runs (170 atoms): 717 to 987 s each on 16 vCPUs (AMD EPYC, Intel Xeon)."]}